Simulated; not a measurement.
{"formula": "CaY2Te2Se2", "space_group": "P2/m", "property": "surface energy and band edges", "of": {"face": "(1 0 -1)", "termination": "half a plane of YSe2, with Te at 2.54 Å beneath it as cut"}, "method": {"name": "r²SCAN+rVV10 on a slab, with HSE06 for the band edges that are marked so", "program": "dft", "known_error": "In our tests on ten faces, ionisation energies were on average 0.4 eV off in HSE06 and 0.8 in r²SCAN, and up to 1.1 and 1.7 too low (MgO), and seven faces' affinities 0.3 and 0.4 eV off on average, and up to 0.9 and 1.2; the surface energy is untested."}, "notes": ["The band edges are the crystal's own, and leave out the face's states in the gap.", "The cut leaves half of one plane on each side, and a face that ends in a whole plane can have very different values.", "The cut breaks 2.6 Ca–Se (2.88 Å), 2.6 Y–Se (2.81 Å) and 2.6 Y–Te (3.11 Å) bonds per nm², for the two new faces together.", "The slab is bare and stoichiometric. A learned potential (PET-OMat) chose its cut and starting positions, from which r²SCAN+rVV10 relaxed it, with its middle held. A reconstruction may have been missed.", "The remaining notes are on the crystal's structure and ground state.", "The gap in r²SCAN+rVV10 is typically 20 to 30% too narrow, by our tests.", "With spin–orbit coupling a gap in r²SCAN+rVV10 is usually too narrow, so it needn't be nearer the real one than the gap without."], "structure": {"cell": {"a": 7.185, "b": 4.284, "c": 7.276, "beta": 102.63}, "sites": [["Ca", "1a", 0, 0, 0], ["Y", "1f", 0, 0.5, 0.5], ["Y", "1g", 0.5, 0, 0.5], ["Te", "2n", 0.2821, 0.5, 0.2316], ["Se", "2m", 0.2153, 0, 0.7095]], "relaxed_in": "r²SCAN+rVV10", "starting_structure": "a calculated one, made by putting other elements into a structure from the Materials Project or the Crystallography Open Database and relaxing it with the learned potential PET-OMat", "slab": {"atoms": 56, "thickness_A": 22.6, "surface_cell": {"a": 4.28, "b": 18.08, "gamma": 90.0}}}, "values": {"surface_energy_J_per_m2": 0.57, "ionisation_energy_eV": 5.89, "electron_affinity_eV": 4.56, "ionisation_energy_hse06_eV": 6.11, "electron_affinity_hse06_eV": 4.39, "gap_at_face_eV": 0.84, "filled_surface_states_above_valence_top_eV": 0.49, "tensile_surface_stress_averaged_over_directions_N_per_m": 0.7, "outer_atoms_move_out_from_slab_middle_A": {"Se": -0.01, "Y": -0.12}}, "ground_state": {"method": "r²SCAN+rVV10", "program": "dft", "energy_above_hull_meV_per_atom": 23, "magnetic_order": "none"}, "notes_on_the_results": {"notes": ["The values leave out spin–orbit coupling, which takes the crystal's gap from 1.33 to 1.11 eV, and can move both band edges."]}, "run_times": {"this_property": ["The learned potential PET-OMat, first guess at the structure, which DFT may not use (7 atoms): 8 s on 4 vCPUs (Intel Xeon).", "The learned potential PET-OMat, screening and relaxations of candidate slabs, 3 runs (at most 128 atoms): from 53 s (1 face) to 4.2 min (13 faces) on 16 vCPUs (AMD EPYC), summing to 6.0 min.", "r²SCAN+rVV10 relaxation in a fixed cell, 6 runs (cell with vacuum): from 22 s (28 atoms, 6 k-points, 6 steps) to 1.7 min (56 atoms, 12 k-points, 6 steps) on 16 vCPUs (AMD EPYC), summing to 4.0 min.", "r²SCAN+rVV10 single point, 9 runs: from 9 s (14 atoms, 84 k-points) to 62 s (56 atoms, 14 k-points, cell with vacuum) on 16 vCPUs, summing to 3.8 min.", "r²SCAN+rVV10 single point, 3 runs: from 14 s (7 atoms, 72 k-points) to 22 s (28 atoms, 4 k-points, cell with vacuum) on 4 vCPUs (AMD EPYC), summing to 53 s.", "r²SCAN+rVV10 single point with band energies, 3 runs (cell with vacuum): from 55 s (42 atoms, 9 k-points, bands at 16 k-points) to 2.4 min (56 atoms, 14 k-points, bands at 15 k-points) on 16 vCPUs, summing to 4.2 min.", "r²SCAN+rVV10 single point with band energies, 2 runs (7 atoms, bands at 1 k-point): 10 s (45 k-points) and 13 s (80 k-points) on 4 vCPUs (AMD EPYC).", "HSE06 single point with band energies (7 atoms, 80 k-points, bands at 3 k-points): 22 s on 16 vCPUs (AMD EPYC).", "HSE06 single point, 3 runs (4 k-points, cell with vacuum): from 53 s (28 atoms) to 2.5 min (42 atoms) on 16 vCPUs (AMD EPYC), summing to 4.5 min.", "Together these used 6.2 vCPU-hours.", "These runs were for 3 cuts of its faces together."]}}